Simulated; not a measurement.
{"formula": "TiMoCo6", "space_group": "Pmm2", "property": "relaxed structure and formation energy", "method": {"name": "r²SCAN", "program": "dft", "known_error": "On magnetic metals in our tests, it missed measured formation enthalpies by 0.08 eV per atom and volumes by 2% on average. Its competing phases and elements may have used any of our builds. Put on one zero, their energies agreed within 0.13 meV per atom in nine of ten, but about one magnetic run in fifty ended in another state."}, "notes": ["A learned potential took the relaxation's first steps, and DFT finished it. No distortion of lower symmetry was looked for, except any that an order of spins or orbitals brings, so the crystal may be unstable against one.", "The hull is built from a list of measured and predicted phases of these elements, in the same method. Most of those were relaxed by a learned potential and then loosely by DFT, which in a few left the potential's cell as it was.", "In our tests the cohesive energies of 22 transition metals missed by 0.4 eV per atom on average, and a compound carries its elements' errors in proportion.", "The states at the Fermi level are averaged over about 0.1 eV.", "A label such as Co1 counts that element's sites, in the structure's order.", "The formation energy is relative to ω-Ti (lower in r²SCAN than its usual form), bcc Mo and ferromagnetic fcc Co (lower in r²SCAN than its usual form).", "Our list of phases has no other structure of this formula, so none was compared.", "r²SCAN puts the magnetic metals Cr, Fe and Co too low in energy beside many of their compounds, so one that has been made can seem unstable, most of all where that element is among its competing phases. In our tests, the formation energies of CoSb, Co₂P, Zr₂Co, HfCo₂, FeGe, FeSi and Cr₃Si lay about 0.1 to 0.2 eV per atom above measured ones, but those of Pt's alloys with Cr or Fe (CrPt₃, FePt, FePt₃ and Fe₃Pt) lay about as far below.", "r²SCAN can give a metal moments that are too large, or that the real one lacks, and can choose the wrong order."], "structure": {"cell": {"a": 4.141, "b": 4.978, "c": 4.611}, "sites": [["Ti", "1a", 0, 0, 0], ["Mo", "1d", 0.5, 0.5, 0.2426], ["Co", "1b", 0, 0.5, 0.9368], ["Co", "1c", 0.5, 0, 0.3056], ["Co", "2g", 0, 0.2599, 0.473], ["Co", "2h", 0.5, 0.2395, 0.7679]], "relaxed_in": "r²SCAN", "before_relaxation": {"source": "a calculated one, made by putting other elements into a structure from the Materials Project or the Crystallography Open Database and relaxing it with the learned potential PET-OMat", "space_group": "Pmm2", "cell": {"a": 4.083, "b": 5.082, "c": 4.461}, "sites": [["Ti", "1a", 0, 0, 0], ["Mo", "1d", 0.5, 0.5, 0.3147], ["Co", "1b", 0, 0.5, 0.9729], ["Co", "1c", 0.5, 0, 0.3452], ["Co", "2g", 0, 0.2489, 0.4942], ["Co", "2h", 0.5, 0.2521, 0.8195]]}}, "values": {"formation_energy_eV_per_atom": -0.007, "energy_above_hull_meV_per_atom": 95, "cohesive_energy_eV_per_atom": 4.84, "band_gap_eV": 0.0, "states_at_fermi_level_per_eV_per_atom": 0.8, "unenhanced_sommerfeld_coefficient_mJ_per_K2_per_mol_of_atoms": 1.89, "density_g_per_cm3": 8.69, "volume_Å3_per_atom": 11.88, "magnetic_order": "antiferromagnetic", "kind_of_order_is_decided_in_this_method": true, "net_moment_μB_per_formula_unit": 0.0, "dimensions_of_bonding": 3, "is_polar": true, "nearest_neighbours_Å": {"Co–Co": 2.39, "Ti–Co": 2.5, "Mo–Co": 2.51}, "neighbours": {"Ti": "12 Co at 2.50 to 2.75 Å [anticuboctahedron]", "Mo": "12 Co at 2.51 to 2.75 Å [anticuboctahedron]", "Co1": "8 Co (2 at 2.45, 4 at 2.56 and 2 at 2.75 Å), 2 Mo at 2.51 Å and 2 Ti at 2.51 Å [anticuboctahedron]", "Co2": "8 Co (2 at 2.44, 4 at 2.56 and 2 at 2.75 Å), 2 Ti at 2.50 Å and 2 Mo at 2.51 Å [anticuboctahedron]", "Co3": "8 Co at 2.39 to 2.75 Å, 2 Ti at 2.54 and 2.75 Å and 2 Mo at 2.62 Å [anticuboctahedron]", "Co4": "8 Co at 2.39 to 2.75 Å, 2 Mo at 2.54 and 2.75 Å and 2 Ti at 2.62 Å [anticuboctahedron]"}, "shortest_distances_of_other_pairs_Å": {"Ti–Mo": 3.43}, "lowest_mixture_of_other_formulas": [{"formula": "Co", "share_of_atoms": 0.625}, {"formula": "TiCo", "space_group": "Pm-3m", "share_of_atoms": 0.25, "formation_energy_eV_per_atom": -0.408, "structure_is_from": "the Materials Project"}, {"formula": "Mo", "share_of_atoms": 0.125}], "energy_above_that_mixture_meV_per_atom": 95}, "run_times": {"relaxation_and_ground_state": ["r²SCAN single point, 2 runs (8 atoms, spin-polarised): 80 s (96 k-points) and 93 s (490 k-points, light settings) on 4 vCPUs.", "r²SCAN single point (8 atoms, 490 k-points, spin-polarised, light settings): 4.5 min on 16 vCPUs (AMD EPYC).", "r²SCAN single point, 2 runs (16 atoms, spin-polarised, light settings): 5.3 min (252 k-points) and 7.1 min (245 k-points) on 32 vCPUs (AMD EPYC).", "r²SCAN relaxation, 2 runs (8 atoms, 420 k-points): 53 s (7 steps) and 2.0 min (spin-polarised, 11 steps) on 4 vCPUs (Intel Xeon).", "r²SCAN relaxation, 2 runs (spin-polarised): 36 s (16 atoms, 210 k-points, 6 steps) and 50 s (8 atoms, 420 k-points, 12 steps) on 16 vCPUs (AMD EPYC).", "r²SCAN single point, 14 runs (8 atoms): from 14 s (490 k-points, light settings) to 92 s (900 k-points, spin-polarised) on 4 vCPUs, summing to 9.4 min.", "r²SCAN single point, 24 runs (spin-polarised): from 10 s to 2.0 min (both of those: 16 atoms, 252 k-points, light settings) on 16 vCPUs (AMD EPYC), summing to 13 min.", "r²SCAN single point with band energies (16 atoms, 480 k-points, bands at 212 k-points, spin-polarised): 62 s on 16 vCPUs (AMD EPYC).", "Together these used 13 vCPU-hours."]}}